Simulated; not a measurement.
{"formula": "MnHfSe4", "space_group": "P2/m", "property": "altermagnetism and spin splitting", "method": {"name": "r²SCAN+rVV10", "program": "dft", "known_error": "Its classing of a given order agreed with a second analysis for all 137 antiferromagnets in our tests, so it is as sure as the calculated order and structure."}, "notes": ["These values belong to the calculated collinear order, which may well not be the real one, and another order would have others.", "The values leave out spin–orbit coupling.", "The remaining notes are on the crystal's structure and ground state.", "r²SCAN+rVV10 can give a metal moments that are too large, or that the real one lacks, and can choose the wrong order."], "caution": "The crystal's structure or ground state is in some doubt; see the notes after the results.", "values": {"is_altermagnet": false, "largest_spin_moment_within_a_sphere_μB": 3.28}, "structure": {"cell": {"a": 6.256, "b": 3.669, "c": 6.072, "beta": 90.54}, "sites": [["Mn", "1a", 0, 0, 0], ["Hf", "1e", 0.5, 0.5, 0], ["Se", "2m", 0.3185, 0, 0.7443], ["Se", "2n", 0.1489, 0.5, 0.2397]], "relaxed_in": "r²SCAN+rVV10", "starting_structure": "a calculated one from the Alexandria database"}, "ground_state": {"method": "r²SCAN+rVV10", "program": "dft", "energy_above_hull_meV_per_atom": 55, "magnetic_order": "antiferromagnetic", "kind_of_order_is_decided_in_this_method": false}, "notes_on_the_results": {"notes": ["In the calculated order, spins are parallel out to 6.07 Å, and opposed in all of the Mn–Mn pairs at 6.26 Å and in none at 7.09 Å. The real crystal's pattern can be another.", "It isn't an altermagnet, since a translation takes one spin's atoms to the other's, which makes the two spins' bands the same at every k-point. None of the orders that were searched is one.", "The remaining notes are on the crystal's structure and ground state.", "The magnetic order is undecided, since the lowest states are too close to rank with confidence.", "The ground state's bands, in r²SCAN+rVV10, touch or overlap only slightly, and that functional can close a real gap.", "Spin–orbit coupling takes the ground state's density of states at the Fermi level from 0.04 to 0.16 per eV per atom."]}}